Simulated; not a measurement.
{"formula": "TiNiSn", "space_group": "F-43m", "property": "vacancy", "of": {"defect": "Ni vacancy", "charge": 0}, "method": {"name": "r²SCAN supercell, relaxed in a fixed cell", "program": "dft", "known_error": "In 25 pure metals the vacancy's energy was 0.3 eV from the measured one on average and up to 1.1 eV off, and five vacancies other than O's in compounds with a gap were 0.2 to 1.1 eV too low; no alloy or metallic compound was checked, and of magnetic compounds only two oxides, whose O vacancies were 0.3 and 0.9 eV too high."}, "notes": ["It is in a supercell of 60 atoms that repeats every 11.0 Å.", "In the compound the chemical potential of Ni is at most its element's, and wherever it is lower, the vacancy costs less by as much.", "Only the neutral defect was calculated, though in a crystal with a gap a charged one may cost less.", "The values leave out spin–orbit coupling.", "The remaining notes are on the crystal's structure and ground state.", "In an intermetallic compound, boride, carbide or silicide of a transition metal, the gap in r²SCAN can be too wide as well as too narrow."], "caution": "The crystal's structure or ground state is in some doubt; see the notes after the results.", "structure": {"cell": {"a": 5.905}, "sites": [["Ti", "4a", 0, 0, 0], ["Ni", "4c", 0.25, 0.25, 0.25], ["Sn", "4b", 0.5, 0.5, 0.5]], "relaxed_in": "r²SCAN", "starting_structure": "a calculated one from the Materials Project"}, "values": {"formation_energy_with_its_atom_put_in_its_element_eV": 2.3, "the_same_with_no_atom_moved_eV": 2.4, "element_as": "ferromagnetic fcc Ni (space group Fm-3m)", "change_of_net_moment_muB": 0.0}, "ground_state": {"method": "r²SCAN", "program": "dft", "energy_above_hull_meV_per_atom": 0, "magnetic_order": "none"}, "notes_on_the_results": {"notes": ["Relaxing moves the nearest atoms: 4 Ti by 0.04 Å inwards; 4 Sn by 0.06 Å inwards.", "The crystal's gap in r²SCAN is 0.54 eV, and the vacancy leaves no level deep in it, and no free electrons or holes.", "A learned potential (PET-OMat) gave DFT its first guess, and found no other low minimum by pushing the atoms around this vacancy.", "The remaining notes are on the crystal's structure and ground state.", "Learned potentials relaxed some other structures of this formula and put them higher, and DFT didn't calculate them, so one may still be lower."]}, "run_times": {"this_property": ["The learned potential PET-OMat, relaxations of a supercell with a vacancy (59 atoms, 1 defect position): 58 s on 16 vCPUs (AMD EPYC).", "r²SCAN relaxation in a fixed cell, 2 runs (2×2×2 k-mesh): 17 s (60 atoms, 3 steps) and 20 s (59 atoms, 4 steps) on 16 vCPUs (AMD EPYC).", "r²SCAN single point, 3 runs (59 atoms): from 26 s (2×2×2 k-mesh, spin-polarised) to 44 s (45 k-points) on 16 vCPUs (AMD EPYC), summing to 99 s.", "r²SCAN single point, 3 runs: from 6 s (3 atoms, 160 k-points) to 39 s (59 atoms, 2×2×2 k-mesh) on 4 vCPUs (AMD EPYC), summing to 56 s.", "Together these used 55 vCPU-minutes.", "Its runs, timed or not, include those on the perfect crystal, but not any shared ones behind its element's energy."]}}